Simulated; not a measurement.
{"formula": "BaLa2Rh9", "space_group": "R-3m", "property": "Bader charges", "method": {"name": "r²SCAN, with Bader's analysis of the density", "program": "our DFT code", "known_error": "In our tests on over 100 crystals, our DFT code's and VASP's mean charges of an element differed by 0.01 e in the median, and by about 0.3 e at most, in perchlorates, where our DFT code's match a calculation with all the electrons."}, "notes": ["Sites are numbered by element in the order of the structure's list, and are given only where an element's atoms differ by 0.05 e or more.", "A Bader charge is not an oxidation state: in a salt it's usually smaller, and in an alloy it also counts how the atoms share the space.", "Our own script averages the atoms' charges, and gives any maximum of the density on a bond between two like atoms of a non-metal or metalloid to those atoms.", "Electrons between the atoms, as in an electride, count as an atom's unless the density has a maximum there."], "values": {"mean_charges_e": {"Ba": 1.18, "La": 1.44, "Rh": -0.45}, "charges_of_unlike_sites_e": {"Rh1": -0.63, "Rh2": -0.22, "Rh3": -0.5}, "mean_basin_volumes_Å3": {"Ba": 21.2, "La": 19.9, "Rh": 17.7}}, "structure": {"cell": {"a": 5.38, "c": 26.388}, "sites": [["Ba", "3a", 0, 0, 0], ["La", "6c", 0, 0, 0.1371], ["Rh", "3b", 0, 0, 0.5], ["Rh", "6c", 0, 0, 0.3321], ["Rh", "18h", 0.1653, 0.8347, 0.4151]], "relaxed_in": "r²SCAN", "starting_structure": "a calculated one from the Alexandria database"}, "ground_state": {"method": "r²SCAN", "program": "our DFT code", "energy_above_hull_meV_per_atom": 27, "magnetic_order": "none"}, "run_times": {"this_property": ["Our DFT code, r²SCAN single point with Bader charges (12 atoms, 500 k-points): 35 s on 4 vCPUs (AMD EPYC)."]}}